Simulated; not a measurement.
{"formula": "FrTiBr3", "space_group": "C2/m", "property": "magnetic ground state among collinear orders", "method": {"name": "r²SCAN+U+rVV10 (U = 1.4 eV on Ti)", "program": "dft", "known_error": "On oxides and halides with a U in our tests, it told rightly whether a magnet has a net moment or is an antiferromagnet in 158 of 184, missed measured ordered moments by 0.3 μB on average, and gave an order to 10 of 11 that really have none."}, "notes": ["The moments are spins alone, and a site's is that within a sphere whose radius is about 0.4 of its atom's shortest bond.", "A label such as Ti1 counts that element's sites, in the structure's order.", "The values with spin–orbit coupling rest on a further run, with no atom moved and the spins started along c. All the others leave it out.", "The crystal's structure is within 0.1 Å of space group P6_3/mmc.", "Nearly all the compounds of Fr from which the hull is built are copies of like elements' compounds, so a missing competing phase is likelier than usual.", "In our tests on five chlorides and bromides, the gap in r²SCAN with a U was up to 1.5 eV too narrow.", "With a U, an order of the d orbitals can distort a crystal far more than it really does."], "caution": "Some of these results are doubtful; see the notes after them.", "structure": {"cell": {"a": 13.28, "b": 7.641, "c": 6.511, "beta": 90.17}, "sites": [["Fr", "4i", 0.3331, 0, 0.2493], ["Ti", "2a", 0, 0, 0], ["Ti", "2c", 0, 0, 0.5], ["Br", "4i", 0.1634, 0, 0.7513], ["Br", "8j", 0.081, 0.2459, 0.2531]], "relaxed_in": "r²SCAN+U+rVV10 (U = 1.4 eV on Ti)", "starting_structure": "a guess, made by putting other elements into another crystal's structure, with its cell estimated from like compounds, by learned potentials and a fit to DFT's volumes"}, "values": {"magnetic_order": "antiferromagnetic", "kind_of_order_is_decided_in_this_method": false, "net_moment_μB_per_formula_unit": 0.0, "site_moments_μB": {"Ti1": [1.67, -1.67], "Ti2": [1.57, -1.57]}, "with_spin_orbit": {"sizes_of_spin_moments_μB": {"Ti": 1.62}}, "without_it_on_the_same_k_points": {"sizes_of_spin_moments_μB": {"Ti": 1.62}}, "list_of_orders": [{"order": "the ground state's order (spins opposed in none of the Ti1–Ti2 pairs at 3.26 Å, all of the Ti1–Ti1 pairs at 7.64 Å and half at 7.66 Å)", "energy_meV_per_magnetic_atom": -0.4}, {"order": "spins opposed in none of the Ti1–Ti2 pairs at 3.26 Å, none of the Ti1–Ti1 pairs at 7.64 Å and all at 7.66 Å", "energy_meV_per_magnetic_atom": -0.4}, {"order": "parallel spins", "energy_meV_per_magnetic_atom": 0}, {"order": "spins opposed in all of the Ti1–Ti2 pairs at 3.26 Å, all of the Ti1–Ti1 pairs at 7.64 Å and half at 7.66 Å", "energy_meV_per_magnetic_atom": 19.9}]}, "ground_state": {"method": "r²SCAN+U+rVV10", "program": "dft", "energy_above_hull_meV_per_atom": 0}, "notes_on_the_results": {"notes": ["By their coarse meshes of k-points, the list's energies can be several meV off.", "The crystal's relaxation began in space group P6_3/mmc with 10 atoms in the primitive cell, and didn't keep that symmetry.", "The magnetic order is undecided, since the lowest states are too close to rank with confidence. One of them has a net moment of 2.0 μB per formula unit, and the values are for another. Spins are parallel out to 6.51 Å, and opposed in all of the Ti1–Ti1 pairs at 7.64 Å and in all of the Ti2–Ti2 pairs at 7.64 Å. The spins form alternating (110) layers, 6.6 Å apart. In the usual hexagonal axes of the undistorted crystal, they are (100) layers.", "This is the lowest state found from 16 collinear starts. The list's distances and energies, per Ti, are from rougher runs with fewer k-points, on the structure relaxed from parallel spins. With the full k-points, and relaxed only where that promised a gain, this state lies 0.4 meV per Ti below parallel spins. Relaxing this order promised next to no gain, so its structure is the one to which the parallel start relaxed. The gap depends on the order: in r²SCAN+U+rVV10 and on the same k-points, another state, with a net moment of 2.0 μB per formula unit, has a gap that is 0.11 eV narrower. The list leaves out further states, from +6.3 up.", "The electrons with a U may settle in several states, and this is the lowest that a search found in this cell. The orbitals with a U have less symmetry than the starting structure, and the atoms were free to follow. A run that starts from free atoms' orbitals, with high parallel spins, ends instead in a metal. That lies 59 meV per atom above the lowest state that a search of the orbitals finds, with both on a starting guess that a learned potential had relaxed and DFT hadn't."]}}